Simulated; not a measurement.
{"formula": "SrCa3Ge2", "space_group": "Pmc2_1", "property": "point defect", "of": {"defect": "Sr vacancy"}, "method": {"name": "HSE06 supercell at one k-point, with the atoms held where r²SCAN left them after a search in PBEsol, and corrected for its size", "program": "VASP 6.6.1, with our DFT code for the band gap and the permittivities, our DFT code for the step to the valence-band top, and pydefect 0.10.1 for the correction", "known_error": "This sort of defect wasn't checked systematically, but donors' levels deeper than 0.1 eV were 0.3 eV from measured ones on average, and anion vacancies' 0.5 eV. Any check of this hybrid's levels against measurement, here or in the notes, used r²SCAN's step from the supercell's highest filled level to the valence-band top. None was repeated with the hybrid's own step, which is used here. That step is calculated in our DFT code, and is taken to be the same in VASP."}, "notes": ["Charges from +2 to −2 were calculated, in a supercell of 48 atoms whose images lie 12.0 Å apart. There, at one mean-value k-point, away from Γ, VASP relaxed 16 defect structures with PBEsol, and then, with r²SCAN, the best at each charge that the defect held. A relaxation stops, often at its first step in the second functional, once it is predicted to gain under 4 meV more in the first or 8 meV in the second, and that gain is counted. One that runs out of steps may have up to 50 meV left. The size correction (after Kumagai and Oba) uses a static permittivity of 23 to 26 by axis."], "caution": "Some of these results are doubtful; see the notes after them.", "structure": {"cell": {"a": 4.894, "b": 9.051, "c": 7.909}, "sites": [["Sr", "2a", 0, 0.071, 0], ["Ca", "2a", 0, 0.33, 0.3693], ["Ca", "2b", 0.5, 0.1798, 0.6684], ["Ca", "2b", 0.5, 0.4262, 0.0429], ["Ge", "2a", 0, 0.3563, 0.7557], ["Ge", "2b", 0.5, 0.1489, 0.2795]], "relaxed_in": "r²SCAN", "starting_structure": "a calculated one from the Alexandria database"}, "values": {"host_band_gap_eV": 0.82, "stable_charges": [1, -2], "further_charges_may_be_stable": true, "transition_levels": [{"charges": "+1/-2", "above_valence_band_eV": 0.09, "below_conduction_band_eV": 0.72}]}, "ground_state": {"method": "r²SCAN", "program": "our DFT code", "energy_above_hull_meV_per_atom": 6, "magnetic_order": "none"}, "notes_on_the_results": {"notes": ["VASP then ran HSE06 on four of the defect's structures and on the perfect cell, with the atoms held. Those are the states that were stable in r²SCAN or might become so, and the hybrid hasn't tested any other charge. The valence-band top is the perfect cell's highest level, moved by HSE06's own step from its k-point to the true top, and the gap of 0.8 eV is HSE06's by our DFT code. The step from the perfect cell's highest filled level to the valence-band top is 0.12 eV, by two HSE06 runs in our DFT code on r²SCAN's structures: the perfect supercell at its one k-point, and the crystal's own cell on a k-mesh. Having only one k-point shifts that level, usually downwards through the exact exchange, and counting the step from it cancels that error.", "A hybrid can put a charge's structures and spins in another order than r²SCAN does, and tends to favour bonds between anions. So any other one that r²SCAN had relaxed was to be repeated too, if by r²SCAN's differences of energy it would come within 0.2 eV of being stable in HSE06, or within 0.8 eV where it has more such bonds than r²SCAN's choice. None came so near.", "As the Fermi level rises through the gap, the defect's charge goes from +1 to −2. (+1/−2) lies 0.09 eV above the valence-band top and 0.72 eV below the conduction-band bottom. It takes more than one electron at once (negative U), and there the charge 0 lies 0.14 eV higher by a hydrogen-like estimate and −1 lies 0.05 eV higher by a hydrogen-like estimate.", "Counting from the valence-band top, the study from r²SCAN's energies, in the same gap, has (+1/−2) at 0.05 eV.", "At a charge of −2, its 5 nearest Ge (at first 3.23 to 3.60 Å away) move about 0.2 Å outwards, and its 6 nearest Ca (at first 3.59 to 3.77 Å away) move by up to 0.4 Å inwards. At a charge of +1, with one unpaired electron and 61% of the atoms' spin on four Ge and four Ca, one Ge atom nearby moves 3.6 Å, into the empty site, and then has 2 Ge at 2.73 to 2.77 Å, 5 Ca at 3.01 to 3.15 Å and 1 Sr at 3.18 Å.", "At a charge of +2 and 0 at least one starting structure didn't settle, or rearranged the whole cell, and is left out. At a charge of 0 or above, the vacancy's holes can bond the anions around it in many ways. So further starting structures brought those anions together, or moved one towards the empty site. The most promising new structures, if any, were also relaxed in r²SCAN, and count where it finds them clearly lower. A still lower one isn't ruled out.", "At a charge of +1 it has in effect become Ge on Sr's site beside a vacancy of Ge. No barrier to that change was calculated, so a plain vacancy may persist, with other levels. Only the nearest neighbours are listed, so longer bonds may be left out.", "The level (+1/−2) lies so near the valence-band top that the charge +1 may not be stable.", "The remaining notes are on the crystal's structure and ground state.", "At its size, the gap in r²SCAN is typically 20 to 40% too narrow, by our tests, and can be under half the real one."]}, "run_times": {"this_property": ["Our DFT code, r²SCAN single point (12 atoms, 45 k-points): 31 s on 4 vCPUs (Intel Xeon).", "Our DFT code, HSE06 single point with band energies (12 atoms, 54 k-points, bands at 2 k-points): 3.1 min on 16 vCPUs (AMD EPYC).", "Our DFT code, r²SCAN single point with band energies (12 atoms, 72 k-points, bands at 4 k-points): 28 s on 4 vCPUs (Intel Xeon).", "Our DFT code, r²SCAN DFPT Γ-point phonons, permittivity and Born charges with their ground state (12 atoms, 108 k-points, further k-points of its own for the field's response): 2.1 min on 16 vCPUs (AMD EPYC).", "pydefect, finite-size charge corrections, 17 runs: 2 to 3 s each on 4 vCPUs (AMD EPYC), summing to 35 s.", "Our DFT code, HSE06 single point of the perfect supercell for the step to the valence-band top (48 atoms, 1 k-point): 58 s on 16 vCPUs (Intel Xeon).", "Our DFT code, HSE06 single point with band edges for the step to the valence-band top (12 atoms, 60 k-points): 74 s on 16 vCPUs (Intel Xeon).", "Its runs, timed or not, include those on the perfect crystal, and the semilocal search for the defect's structures."]}}